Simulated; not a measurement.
{"material": "amorphous Hf₀.₇Zr₀.₃O₁.₄₅N₀.₃₆ on GaN", "family": "amorphous insulators on GaN and silicon carbide", "design": {"channel": "GaN", "host": "Hf", "guest": "Zr", "share": 0.3, "nitrogen": 0.2}, "what": "one periodic stack of amorphous Hf₀.₇Zr₀.₃O₁.₄₅N₀.₃₆ and GaN(0001), with two interfaces", "formula": "Ga120Hf28Zr12H18N136O65", "method": "Quenched from the melt with the learned potential PET-MAD, and partly relaxed in r²SCAN with the channel's inner planes held. The barriers use this stack's line-up, HSE06 edges for the channel, and dielectric-dependent PBE0 edges for the vibrating glass. The channel is two mirrored halves, whose backs are capped with hydrogen and face each other across a gap.", "check_against_measurements": {"summary": "Barriers for holes were compared with 18 photoemission values from three groups, mostly of simple oxides on GaN. A change of insulator within one group's values was 0.63 eV off, against 1.03 eV for predicting no change, but among the metal oxides alone it was hardly better than predicting no change. Barriers for electrons failed the same check (1.6 eV off, no better than no change), and oxynitrides, the interface's own dipole and the other properties are unchecked.", "properties": {"barrier for holes": {"bar": "missed, with an error in a change of 0.63 eV, where 0.5 was allowed and predicting no change gives 1.03", "least_change_taken_as_resolved": "0.65 eV"}}, "failed": {"barrier for electrons": "an error in a change of 1.63 eV, against a bar of 0.50 and 1.60 for predicting no change"}}, "known_limit": "Against 12 measured cases on GaN and SiC, ten of this method's conduction edges were within about 0.8 eV, as often high as low. MgO's was about 3 eV too low, and that of an oxide of Al and Ti 1.5 eV too high. So a change in the barrier for electrons between insulators was no better than predicting none.", "caveats": ["By our own rule, a cell is partly crystallised if its cations' strongest Bragg peak is over half a perfect crystal's. Glassy ones have 0.15 to 0.4 of it, and some lie between.", "The hybrid's gaps of these glasses can miss those of real films by about 2 eV either way. Silica's is 9.9 eV against a measured 8.9 (Afanas'ev and Stesmans, 2000), and MgO's barriers on GaN are 2.3 eV for holes and 0.1 for electrons, against a measured 1.2 and 2.8 (Supardan and colleagues, 2019)."], "against_photoemission": "This very pair wasn't compared. In the check's HfO₂ on GaN, the barrier for holes is 0.31 eV above the median of 2 series of measurements (whose values span 1.3 eV). Nitrogen moves the valence edge, and this design may miss by another amount.", "quench_ps": 13.8, "partly_crystallised": false, "strongest_bragg_peak_of_the_cations": 0.442, "barriers_ev": {"electrons": 0.81, "holes": 0.499}, "r2scan_gap_at_one_k_point_ev": 2.229, "largest_force_left_ev_angstrom": 0.06, "structure_from_learned_potential": {"lattice_angstrom": [[9.567, 5.524, 0.0], [-9.567, 5.524, 0.0], [0.0, 0.0, 46.537]], "sites_fractional": [["Ga", 0.9934, 0.4924, 0.6034], ["Ga", 0.1598, 0.8276, 0.602], ["Ga", 0.9957, 0.9952, 0.6014], ["Ga", 0.1608, 0.3291, 0.604], ["Ga", 0.325, 0.6589, 0.6031], ["Ga", 0.3275, 0.1602, 0.6029], ["Ga", 0.4912, 0.4953, 0.6045], ["Ga", 0.6588, 0.8232, 0.6024], ["Ga", 0.4905, 0.9906, 0.6019], ["Ga", 0.6605, 0.3271, 0.6015], ["Ga", 0.8233, 0.6578, 0.6026], ["Ga", 0.8283, 0.1617, 0.6021], ["N", 0.1584, 0.6604, 0.5895], ["N", 0.327, 0.9944, 0.5886], ["N", 0.1619, 0.1632, 0.5892], ["N", 0.3253, 0.4929, 0.5887], ["N", 0.4936, 0.8261, 0.5895], ["N", 0.4938, 0.3288, 0.59], ["N", 0.6591, 0.6588, 0.5886], ["N", 0.8269, 0.9938, 0.5893], ["N", 0.6599, 0.1585, 0.5892], ["N", 0.8283, 0.494, 0.5888], ["N", 0.992, 0.8267, 0.589], ["N", 0.9948, 0.3275, 0.5892], ["Ga", 0.1657, 0.6656, 0.5473], ["Ga", 0.3326, 0.9996, 0.5468], ["Ga", 0.1664, 0.167, 0.5471], ["Ga", 0.3326, 0.4989, 0.5473], ["Ga", 0.4992, 0.832, 0.5472], ["Ga", 0.499, 0.3334, 0.5475], ["Ga", 0.6656, 0.6653, 0.5471], ["Ga", 0.8325, 0.9991, 0.5471], ["Ga", 0.666, 0.1657, 0.5469], ["Ga", 0.8333, 0.4996, 0.547], ["Ga", 0.999, 0.8323, 0.547], ["Ga", 0.0001, 0.3331, 0.5472], ["N", 0.0, 0.5, 0.5333], ["N", 0.1667, 0.8333, 0.5333], ["N", 0.0, 0.0, 0.5333], ["N", 0.1667, 0.3333, 0.5333], ["N", 0.3333, 0.6667, 0.5333], ["N", 0.3333, 0.1667, 0.5333], ["N", 0.5, 0.5, 0.5333], ["N", 0.6667, 0.8333, 0.5333], ["N", 0.5, 0.0, 0.5333], ["N", 0.6667, 0.3333, 0.5333], ["N", 0.8333, 0.6667, 0.5333], ["N", 0.8333, 0.1667, 0.5333], ["Ga", 0.0, 0.5, 0.4913], ["Ga", 0.1667, 0.8333, 0.4913], ["Ga", 0.0, 0.0, 0.4913], ["Ga", 0.1667, 0.3333, 0.4913], ["Ga", 0.3333, 0.6667, 0.4913], ["Ga", 0.3333, 0.1667, 0.4913], ["Ga", 0.5, 0.5, 0.4913], ["Ga", 0.6667, 0.8333, 0.4913], ["Ga", 0.5, 0.0, 0.4913], ["Ga", 0.6667, 0.3333, 0.4913], ["Ga", 0.8333, 0.6667, 0.4913], ["Ga", 0.8333, 0.1667, 0.4913], ["N", 0.1667, 0.6667, 0.4775], ["N", 0.3333, 1.0, 0.4775], ["N", 0.1667, 0.1667, 0.4775], ["N", 0.3333, 0.5, 0.4775], ["N", 0.5, 0.8333, 0.4775], ["N", 0.5, 0.3333, 0.4775], ["N", 0.6667, 0.6667, 0.4775], ["N", 0.8333, 1.0, 0.4775], ["N", 0.6667, 0.1667, 0.4775], ["N", 0.8333, 0.5, 0.4775], ["N", 0.0, 0.8333, 0.4775], ["N", 1.0, 0.3333, 0.4775], ["Ga", 0.1667, 0.6667, 0.4355], ["Ga", 0.3333, 1.0, 0.4355], ["Ga", 0.1667, 0.1667, 0.4355], ["Ga", 0.3333, 0.5, 0.4355], ["Ga", 0.5, 0.8333, 0.4355], ["Ga", 0.5, 0.3333, 0.4355], ["Ga", 0.6667, 0.6667, 0.4355], ["Ga", 0.8333, 1.0, 0.4355], ["Ga", 0.6667, 0.1667, 0.4355], ["Ga", 0.8333, 0.5, 0.4355], ["Ga", 0.0, 0.8333, 0.4355], ["Ga", 1.0, 0.3333, 0.4355], ["N", 0.0, 0.5, 0.4217], ["N", 0.1667, 0.8333, 0.4217], ["N", 0.0, 0.0, 0.4217], ["N", 0.1667, 0.3333, 0.4217], ["N", 0.3333, 0.6667, 0.4217], ["N", 0.3333, 0.1667, 0.4217], ["N", 0.5, 0.5, 0.4217], ["N", 0.6667, 0.8333, 0.4217], ["N", 0.5, 0.0, 0.4217], ["N", 0.6667, 0.3333, 0.4217], ["N", 0.8333, 0.6667, 0.4217], ["N", 0.8333, 0.1667, 0.4217], ["Ga", 0.0, 0.5, 0.3797], ["Ga", 0.1667, 0.8333, 0.3797], ["Ga", 0.0, 0.0, 0.3797], ["Ga", 0.1667, 0.3333, 0.3797], ["Ga", 0.3333, 0.6667, 0.3797], ["Ga", 0.3333, 0.1667, 0.3797], ["Ga", 0.5, 0.5, 0.3797], ["Ga", 0.6667, 0.8333, 0.3797], ["Ga", 0.5, 0.0, 0.3797], ["Ga", 0.6667, 0.3333, 0.3797], ["Ga", 0.8333, 0.6667, 0.3797], ["Ga", 0.8333, 0.1667, 0.3797], ["N", 0.1667, 0.6667, 0.3659], ["N", 0.3333, 1.0, 0.3659], ["N", 0.1667, 0.1667, 0.3659], ["N", 0.3333, 0.5, 0.3659], ["N", 0.5, 0.8333, 0.3659], ["N", 0.5, 0.3333, 0.3659], ["N", 0.6667, 0.6667, 0.3659], ["N", 0.8333, 1.0, 0.3659], ["N", 0.6667, 0.1667, 0.3659], ["N", 0.8333, 0.5, 0.3659], ["N", 0.0, 0.8333, 0.3659], ["N", 1.0, 0.3333, 0.3659], ["H", 0.3333, 1.0, 0.344], ["H", 0.1667, 0.1667, 0.344], ["H", 0.3333, 0.5, 0.344], ["H", 0.5, 0.8333, 0.344], ["H", 0.6667, 0.6667, 0.344], ["H", 0.6667, 0.1667, 0.344], ["H", 0.8333, 0.5, 0.344], ["H", 0.0, 0.8333, 0.344], ["H", 1.0, 0.3333, 0.344], ["Ga", 0.0035, 0.5038, 0.0], ["Ga", 0.1701, 0.8362, 0.0003], ["Ga", 0.0037, 0.0038, 0.9997], ["Ga", 0.1757, 0.3437, 0.0024], ["Ga", 0.3375, 0.6724, 0.9983], ["Ga", 0.3396, 0.1734, 0.0011], ["Ga", 0.5074, 0.5077, 0.9989], ["Ga", 0.6701, 0.8391, 0.0002], ["Ga", 0.508, 0.0083, 0.9984], ["Ga", 0.6725, 0.3406, 0.9986], ["Ga", 0.84, 0.6718, 0.0008], ["Ga", 0.8376, 0.1735, 0.9999], ["N", 0.1724, 0.6712, 0.0135], ["N", 0.3383, 0.0042, 0.0131], ["N", 0.1717, 0.1725, 0.0138], ["N", 0.3422, 0.51, 0.0136], ["N", 0.5022, 0.8382, 0.0128], ["N", 0.5052, 0.3408, 0.0138], ["N", 0.6715, 0.6727, 0.0138], ["N", 0.8364, 0.0044, 0.0135], ["N", 0.6709, 0.1726, 0.0139], ["N", 0.8381, 0.5046, 0.0138], ["N", 0.0065, 0.8398, 0.0137], ["N", 0.0058, 0.3391, 0.0143], ["Ga", 0.1677, 0.6671, 0.0556], ["Ga", 0.3344, 0.0004, 0.0554], ["Ga", 0.1673, 0.167, 0.0559], ["Ga", 0.3354, 0.5022, 0.0557], ["Ga", 0.5, 0.834, 0.0552], ["Ga", 0.5013, 0.3347, 0.0556], ["Ga", 0.667, 0.6673, 0.0556], ["Ga", 0.8336, 0.0005, 0.0556], ["Ga", 0.667, 0.1674, 0.0555], ["Ga", 0.8336, 0.5, 0.0556], ["Ga", 0.001, 0.8343, 0.0558], ["Ga", 0.0002, 0.334, 0.056], ["N", 0.0, 0.5, 0.0696], ["N", 0.1667, 0.8333, 0.0696], ["N", 0.0, 0.0, 0.0696], ["N", 0.1667, 0.3333, 0.0696], ["N", 0.3333, 0.6667, 0.0696], ["N", 0.3333, 0.1667, 0.0696], ["N", 0.5, 0.5, 0.0696], ["N", 0.6667, 0.8333, 0.0696], ["N", 0.5, 0.0, 0.0696], ["N", 0.6667, 0.3333, 0.0696], ["N", 0.8333, 0.6667, 0.0696], ["N", 0.8333, 0.1667, 0.0696], ["Ga", 0.0, 0.5, 0.1116], ["Ga", 0.1667, 0.8333, 0.1116], ["Ga", 0.0, 0.0, 0.1116], ["Ga", 0.1667, 0.3333, 0.1116], ["Ga", 0.3333, 0.6667, 0.1116], ["Ga", 0.3333, 0.1667, 0.1116], ["Ga", 0.5, 0.5, 0.1116], ["Ga", 0.6667, 0.8333, 0.1116], ["Ga", 0.5, 0.0, 0.1116], ["Ga", 0.6667, 0.3333, 0.1116], ["Ga", 0.8333, 0.6667, 0.1116], ["Ga", 0.8333, 0.1667, 0.1116], ["N", 0.1667, 0.6667, 0.1254], ["N", 0.3333, 1.0, 0.1254], ["N", 0.1667, 0.1667, 0.1254], ["N", 0.3333, 0.5, 0.1254], ["N", 0.5, 0.8333, 0.1254], ["N", 0.5, 0.3333, 0.1254], ["N", 0.6667, 0.6667, 0.1254], ["N", 0.8333, 1.0, 0.1254], ["N", 0.6667, 0.1667, 0.1254], ["N", 0.8333, 0.5, 0.1254], ["N", 0.0, 0.8333, 0.1254], ["N", 1.0, 0.3333, 0.1254], ["Ga", 0.1667, 0.6667, 0.1674], ["Ga", 0.3333, 1.0, 0.1674], ["Ga", 0.1667, 0.1667, 0.1674], ["Ga", 0.3333, 0.5, 0.1674], ["Ga", 0.5, 0.8333, 0.1674], ["Ga", 0.5, 0.3333, 0.1674], ["Ga", 0.6667, 0.6667, 0.1674], ["Ga", 0.8333, 1.0, 0.1674], ["Ga", 0.6667, 0.1667, 0.1674], ["Ga", 0.8333, 0.5, 0.1674], ["Ga", 0.0, 0.8333, 0.1674], ["Ga", 1.0, 0.3333, 0.1674], ["N", 0.0, 0.5, 0.1812], ["N", 0.1667, 0.8333, 0.1812], ["N", 0.0, 0.0, 0.1812], ["N", 0.1667, 0.3333, 0.1812], ["N", 0.3333, 0.6667, 0.1812], ["N", 0.3333, 0.1667, 0.1812], ["N", 0.5, 0.5, 0.1812], ["N", 0.6667, 0.8333, 0.1812], ["N", 0.5, 0.0, 0.1812], ["N", 0.6667, 0.3333, 0.1812], ["N", 0.8333, 0.6667, 0.1812], ["N", 0.8333, 0.1667, 0.1812], ["Ga", 0.0, 0.5, 0.2232], ["Ga", 0.1667, 0.8333, 0.2232], ["Ga", 0.0, 0.0, 0.2232], ["Ga", 0.1667, 0.3333, 0.2232], ["Ga", 0.3333, 0.6667, 0.2232], ["Ga", 0.3333, 0.1667, 0.2232], ["Ga", 0.5, 0.5, 0.2232], ["Ga", 0.6667, 0.8333, 0.2232], ["Ga", 0.5, 0.0, 0.2232], ["Ga", 0.6667, 0.3333, 0.2232], ["Ga", 0.8333, 0.6667, 0.2232], ["Ga", 0.8333, 0.1667, 0.2232], ["N", 0.1667, 0.6667, 0.237], ["N", 0.3333, 1.0, 0.237], ["N", 0.1667, 0.1667, 0.237], ["N", 0.3333, 0.5, 0.237], ["N", 0.5, 0.8333, 0.237], ["N", 0.5, 0.3333, 0.237], ["N", 0.6667, 0.6667, 0.237], ["N", 0.8333, 1.0, 0.237], ["N", 0.6667, 0.1667, 0.237], ["N", 0.8333, 0.5, 0.237], ["N", 0.0, 0.8333, 0.237], ["N", 1.0, 0.3333, 0.237], ["H", 0.3333, 1.0, 0.2589], ["H", 0.1667, 0.1667, 0.2589], ["H", 0.3333, 0.5, 0.2589], ["H", 0.5, 0.8333, 0.2589], ["H", 0.6667, 0.6667, 0.2589], ["H", 0.6667, 0.1667, 0.2589], ["H", 0.8333, 0.5, 0.2589], ["H", 0.0, 0.8333, 0.2589], ["H", 1.0, 0.3333, 0.2589], ["Hf", 0.6803, 0.8097, 0.7744], ["Zr", 0.8729, 0.6756, 0.7682], ["O", 0.6717, 0.5411, 0.9043], ["N", 0.9686, 0.139, 0.6961], ["O", 0.8688, 0.977, 0.75], ["O", 0.1892, 0.3618, 0.9614], ["O", 0.3554, 0.1747, 0.9605], ["O", 0.7017, 0.8639, 0.8551], ["O", 0.3387, 0.6724, 0.9561], ["O", 0.2744, 0.6431, 0.7431], ["N", 0.6665, 0.3381, 0.9583], ["Hf", 0.5219, 0.8612, 0.9315], ["O", 0.7028, 0.6712, 0.7522], ["Zr", 0.2309, 0.1762, 0.7853], ["N", 0.8435, 0.8362, 0.6909], ["O", 0.6527, 0.8263, 0.9593], ["Zr", 0.3274, 0.9959, 0.8299], ["O", 0.8242, 0.151, 0.6431], ["O", 0.0202, 0.8169, 0.7422], ["O", 0.9893, 0.497, 0.8572], ["O", 0.0007, 0.6695, 0.9055], ["O", 0.0137, 0.0305, 0.9605], ["Hf", 0.0165, 0.5359, 0.8149], ["O", 0.1458, 0.9859, 0.6889], ["O", 0.006, 0.202, 0.9014], ["Hf", 0.061, 0.3697, 0.8742], ["O", 0.213, 0.3557, 0.856], ["Hf", 0.5046, 0.3417, 0.9375], ["Zr", 0.6411, 0.6451, 0.6699], ["N", 0.8559, 0.1948, 0.9594], ["Zr", 0.6326, 0.1431, 0.6668], ["Zr", 0.1084, 0.6245, 0.7207], ["Hf", 0.9817, 0.8575, 0.8295], ["O", 0.5058, 0.6974, 0.798], ["O", 0.9747, 0.6412, 0.6893], ["Hf", 0.7623, 0.3559, 0.7647], ["O", 0.1282, 0.482, 0.6945], ["O", 0.681, 0.013, 0.908], ["Hf", 0.3631, 0.5335, 0.8224], ["Zr", 0.1482, 0.6579, 0.9332], ["N", 0.9341, 0.5311, 0.7523], ["N", 0.5171, 0.0129, 0.957], ["O", 0.8383, 0.8128, 0.7983], ["O", 0.0568, 0.1889, 0.7953], ["O", 0.8414, 0.6919, 0.9618], ["O", 0.5314, 0.5161, 0.8427], ["Hf", 0.7014, 0.692, 0.9387], ["O", 0.4763, 0.6505, 0.6945], ["O", 0.6505, 0.4752, 0.6899], ["N", 0.475, 0.1335, 0.6903], ["O", 0.8959, 0.1891, 0.8506], ["Zr", 0.527, 0.8697, 0.8298], ["N", 0.1491, 0.3216, 0.6457], ["Hf", 0.0208, 0.978, 0.7247], ["O", 0.4743, 0.9885, 0.6423], ["Zr", 0.4899, 0.3036, 0.7082], ["Zr", 0.8783, 0.1674, 0.8056], ["O", 0.6682, 0.313, 0.6415], ["O", 0.801, 0.1942, 0.7589], ["O", 0.7013, 0.46, 0.7922], ["Zr", 0.8268, 0.5178, 0.882], ["O", 0.9938, 0.9938, 0.6425], ["O", 0.198, 0.0262, 0.9077], ["O", 0.194, 0.1293, 0.7445], ["Hf", 0.1791, 0.1723, 0.6668], ["O", 0.1836, 0.8366, 0.9594], ["O", 0.1529, 0.8374, 0.6419], ["N", 0.5247, 0.033, 0.8496], ["O", 0.4169, 0.1684, 0.799], ["N", 0.8144, 0.6431, 0.6437], ["N", 0.2877, 0.8081, 0.7001], ["N", 0.5109, 0.5149, 0.9573], ["O", 0.962, 0.4556, 0.643], ["O", 0.8274, 0.8431, 0.906], ["O", 0.6707, 0.0004, 0.6903], ["O", 0.674, 0.8192, 0.6425], ["Hf", 0.0225, 0.1942, 0.9446], ["O", 0.6031, 0.8953, 0.7435], ["Hf", 0.3336, 0.0024, 0.9372], ["O", 0.1833, 0.5239, 0.8127], ["O", 0.028, 0.5312, 0.9612], ["Hf", 0.8433, 0.0192, 0.8796], ["Hf", 0.3182, 0.5119, 0.6663], ["O", 0.169, 0.503, 0.9078], ["Hf", 0.2417, 0.199, 0.8786], ["N", 0.3969, 0.2013, 0.8557], ["Hf", 0.573, 0.2009, 0.8724], ["Hf", 0.5357, 0.3597, 0.819], ["Hf", 0.6997, 0.1988, 0.9373], ["Hf", 0.8236, 0.9783, 0.6661], ["O", 0.1446, 0.8632, 0.8555], ["N", 0.4821, 0.5169, 0.6444], ["O", 0.3716, 0.3792, 0.7992], ["Hf", 0.7869, 0.0698, 0.7276], ["O", 0.3029, 0.6421, 0.6417], ["O", 0.7052, 0.9792, 0.8026], ["O", 0.5893, 0.3049, 0.7427], ["N", 0.3412, 0.3407, 0.9103], ["O", 0.3544, 0.8493, 0.8116], ["O", 0.4403, 0.683, 0.8539], ["Zr", 0.6171, 0.6695, 0.872], ["Hf", 0.9877, 0.3172, 0.6714], ["Hf", 0.4292, 0.7708, 0.7196], ["O", 0.8077, 0.3053, 0.69], ["O", 0.3028, 0.1365, 0.6424], ["Hf", 0.3122, 0.9542, 0.671], ["O", 0.7702, 0.32, 0.8986], ["N", 0.0126, 0.0059, 0.8635], ["Hf", 0.0252, 0.8635, 0.8916], ["O", 0.1525, 0.9965, 0.8072], ["O", 0.3391, 0.843, 0.9146], ["O", 0.4986, 0.1695, 0.913], ["O", 0.3194, 0.3184, 0.6929], ["O", 0.849, 0.6988, 0.8606], ["Hf", 0.3417, 0.4991, 0.932], ["O", 0.8667, 0.3454, 0.804], ["Hf", 0.8152, 0.4784, 0.6665], ["O", 0.5188, 0.6786, 0.9102], ["O", 0.9945, 0.6988, 0.8063], ["O", 0.6855, 0.3843, 0.8505], ["Hf", 0.979, 0.8009, 0.6664]]}, "structure_after_r2scan": {"lattice_angstrom": [[9.567, 5.524, 0.0], [-9.567, 5.524, 0.0], [0.0, 0.0, 46.537]], "sites_fractional": [["Ga", 0.9945, 0.4938, 0.6035], ["Ga", 0.1617, 0.8297, 0.602], ["Ga", 0.9973, 0.9972, 0.6016], ["Ga", 0.1623, 0.3308, 0.6045], ["Ga", 0.3264, 0.6613, 0.603], ["Ga", 0.3285, 0.162, 0.6031], ["Ga", 0.4929, 0.498, 0.6049], ["Ga", 0.6609, 0.8256, 0.6025], ["Ga", 0.4922, 0.9929, 0.602], ["Ga", 0.6619, 0.3288, 0.6018], ["Ga", 0.8247, 0.6595, 0.6029], ["Ga", 0.8299, 0.1634, 0.6022], ["N", 0.1594, 0.662, 0.5894], ["N", 0.3286, 0.9964, 0.5886], ["N", 0.1632, 0.165, 0.5893], ["N", 0.3266, 0.495, 0.5889], ["N", 0.4954, 0.8284, 0.5895], ["N", 0.4951, 0.3306, 0.5901], ["N", 0.6607, 0.661, 0.5886], ["N", 0.8288, 0.9958, 0.5893], ["N", 0.6614, 0.1604, 0.5892], ["N", 0.8295, 0.4953, 0.5889], ["N", 0.9937, 0.8286, 0.5891], ["N", 0.9962, 0.3291, 0.5893], ["Ga", 0.1656, 0.6657, 0.5473], ["Ga", 0.3328, 0.9999, 0.5469], ["Ga", 0.1666, 0.1674, 0.5473], ["Ga", 0.3326, 0.499, 0.5475], ["Ga", 0.4994, 0.8324, 0.5473], ["Ga", 0.4992, 0.3337, 0.5477], ["Ga", 0.6657, 0.6655, 0.5472], ["Ga", 0.8327, 0.9994, 0.5471], ["Ga", 0.6662, 0.1659, 0.5471], ["Ga", 0.8334, 0.4998, 0.5472], ["Ga", 0.9989, 0.8324, 0.5471], ["Ga", 0.0004, 0.3333, 0.5473], ["N", 0.0, 0.5, 0.5333], ["N", 0.1667, 0.8333, 0.5333], ["N", 0.0, 0.0, 0.5333], ["N", 0.1667, 0.3333, 0.5333], ["N", 0.3333, 0.6667, 0.5333], ["N", 0.3333, 0.1667, 0.5333], ["N", 0.5, 0.5, 0.5333], ["N", 0.6667, 0.8333, 0.5333], ["N", 0.5, 0.0, 0.5333], ["N", 0.6667, 0.3333, 0.5333], ["N", 0.8333, 0.6667, 0.5333], ["N", 0.8333, 0.1667, 0.5333], ["Ga", 0.0, 0.5, 0.4913], ["Ga", 0.1667, 0.8333, 0.4913], ["Ga", 0.0, 0.0, 0.4913], ["Ga", 0.1667, 0.3333, 0.4913], ["Ga", 0.3333, 0.6667, 0.4913], ["Ga", 0.3333, 0.1667, 0.4913], ["Ga", 0.5, 0.5, 0.4913], ["Ga", 0.6667, 0.8333, 0.4913], ["Ga", 0.5, 0.0, 0.4913], ["Ga", 0.6667, 0.3333, 0.4913], ["Ga", 0.8333, 0.6667, 0.4913], ["Ga", 0.8333, 0.1667, 0.4913], ["N", 0.1667, 0.6667, 0.4775], ["N", 0.3333, 1.0, 0.4775], ["N", 0.1667, 0.1667, 0.4775], ["N", 0.3333, 0.5, 0.4775], ["N", 0.5, 0.8333, 0.4775], ["N", 0.5, 0.3333, 0.4775], ["N", 0.6667, 0.6667, 0.4775], ["N", 0.8333, 1.0, 0.4775], ["N", 0.6667, 0.1667, 0.4775], ["N", 0.8333, 0.5, 0.4775], ["N", 0.0, 0.8333, 0.4775], ["N", 1.0, 0.3333, 0.4775], ["Ga", 0.1667, 0.6667, 0.4355], ["Ga", 0.3333, 1.0, 0.4355], ["Ga", 0.1667, 0.1667, 0.4355], ["Ga", 0.3333, 0.5, 0.4355], ["Ga", 0.5, 0.8333, 0.4355], ["Ga", 0.5, 0.3333, 0.4355], ["Ga", 0.6667, 0.6667, 0.4355], ["Ga", 0.8333, 1.0, 0.4355], ["Ga", 0.6667, 0.1667, 0.4355], ["Ga", 0.8333, 0.5, 0.4355], ["Ga", 0.0, 0.8333, 0.4355], ["Ga", 1.0, 0.3333, 0.4355], ["N", 0.0, 0.5, 0.4217], ["N", 0.1667, 0.8333, 0.4217], ["N", 0.0, 0.0, 0.4217], ["N", 0.1667, 0.3333, 0.4217], ["N", 0.3333, 0.6667, 0.4217], ["N", 0.3333, 0.1667, 0.4217], ["N", 0.5, 0.5, 0.4217], ["N", 0.6667, 0.8333, 0.4217], ["N", 0.5, 0.0, 0.4217], ["N", 0.6667, 0.3333, 0.4217], ["N", 0.8333, 0.6667, 0.4217], ["N", 0.8333, 0.1667, 0.4217], ["Ga", 0.0, 0.5, 0.3797], ["Ga", 0.1667, 0.8333, 0.3797], ["Ga", 0.0, 0.0, 0.3797], ["Ga", 0.1667, 0.3333, 0.3797], ["Ga", 0.3333, 0.6667, 0.3797], ["Ga", 0.3333, 0.1667, 0.3797], ["Ga", 0.5, 0.5, 0.3797], ["Ga", 0.6667, 0.8333, 0.3797], ["Ga", 0.5, 0.0, 0.3797], ["Ga", 0.6667, 0.3333, 0.3797], ["Ga", 0.8333, 0.6667, 0.3797], ["Ga", 0.8333, 0.1667, 0.3797], ["N", 0.1667, 0.6667, 0.3659], ["N", 0.3333, 1.0, 0.3659], ["N", 0.1667, 0.1667, 0.3659], ["N", 0.3333, 0.5, 0.3659], ["N", 0.5, 0.8333, 0.3659], ["N", 0.5, 0.3333, 0.3659], ["N", 0.6667, 0.6667, 0.3659], ["N", 0.8333, 1.0, 0.3659], ["N", 0.6667, 0.1667, 0.3659], ["N", 0.8333, 0.5, 0.3659], ["N", 0.0, 0.8333, 0.3659], ["N", 1.0, 0.3333, 0.3659], ["H", 0.3333, 1.0, 0.344], ["H", 0.1667, 0.1667, 0.344], ["H", 0.3333, 0.5, 0.344], ["H", 0.5, 0.8333, 0.344], ["H", 0.6667, 0.6667, 0.344], ["H", 0.6667, 0.1667, 0.344], ["H", 0.8333, 0.5, 0.344], ["H", 0.0, 0.8333, 0.344], ["H", 1.0, 0.3333, 0.344], ["Ga", 0.004, 0.5031, 0.0002], ["Ga", 0.1703, 0.8354, 0.0002], ["Ga", 0.0041, 0.003, 0.0], ["Ga", 0.1756, 0.3429, 0.0027], ["Ga", 0.3377, 0.6714, 0.9984], ["Ga", 0.3399, 0.1724, 0.0009], ["Ga", 0.507, 0.5058, 0.9988], ["Ga", 0.6699, 0.8373, 0.0003], ["Ga", 0.5081, 0.0069, 0.9984], ["Ga", 0.6727, 0.3389, 0.9986], ["Ga", 0.8399, 0.6708, 0.001], ["Ga", 0.8387, 0.1723, 1.0], ["N", 0.1729, 0.6708, 0.0136], ["N", 0.3383, 0.0034, 0.0131], ["N", 0.1723, 0.172, 0.0139], ["N", 0.3423, 0.5093, 0.0137], ["N", 0.5025, 0.837, 0.0129], ["N", 0.5053, 0.3394, 0.0138], ["N", 0.6714, 0.6714, 0.0139], ["N", 0.8365, 0.0027, 0.0136], ["N", 0.6716, 0.1713, 0.0139], ["N", 0.8386, 0.5039, 0.0139], ["N", 0.0067, 0.8388, 0.0138], ["N", 0.0062, 0.3387, 0.0145], ["Ga", 0.1678, 0.6671, 0.0555], ["Ga", 0.3344, 0.0003, 0.0554], ["Ga", 0.1674, 0.167, 0.0559], ["Ga", 0.3355, 0.5022, 0.0557], ["Ga", 0.5, 0.8339, 0.0552], ["Ga", 0.5012, 0.3346, 0.0555], ["Ga", 0.6669, 0.667, 0.0556], ["Ga", 0.8335, 0.0003, 0.0555], ["Ga", 0.667, 0.1673, 0.0554], ["Ga", 0.8336, 0.4999, 0.0556], ["Ga", 0.001, 0.8341, 0.0558], ["Ga", 0.0001, 0.334, 0.0561], ["N", 0.0, 0.5, 0.0696], ["N", 0.1667, 0.8333, 0.0696], ["N", 0.0, 0.0, 0.0696], ["N", 0.1667, 0.3333, 0.0696], ["N", 0.3333, 0.6667, 0.0696], ["N", 0.3333, 0.1667, 0.0696], ["N", 0.5, 0.5, 0.0696], ["N", 0.6667, 0.8333, 0.0696], ["N", 0.5, 0.0, 0.0696], ["N", 0.6667, 0.3333, 0.0696], ["N", 0.8333, 0.6667, 0.0696], ["N", 0.8333, 0.1667, 0.0696], ["Ga", 0.0, 0.5, 0.1116], ["Ga", 0.1667, 0.8333, 0.1116], ["Ga", 0.0, 0.0, 0.1116], ["Ga", 0.1667, 0.3333, 0.1116], ["Ga", 0.3333, 0.6667, 0.1116], ["Ga", 0.3333, 0.1667, 0.1116], ["Ga", 0.5, 0.5, 0.1116], ["Ga", 0.6667, 0.8333, 0.1116], ["Ga", 0.5, 0.0, 0.1116], ["Ga", 0.6667, 0.3333, 0.1116], ["Ga", 0.8333, 0.6667, 0.1116], ["Ga", 0.8333, 0.1667, 0.1116], ["N", 0.1667, 0.6667, 0.1254], ["N", 0.3333, 1.0, 0.1254], ["N", 0.1667, 0.1667, 0.1254], ["N", 0.3333, 0.5, 0.1254], ["N", 0.5, 0.8333, 0.1254], ["N", 0.5, 0.3333, 0.1254], ["N", 0.6667, 0.6667, 0.1254], ["N", 0.8333, 1.0, 0.1254], ["N", 0.6667, 0.1667, 0.1254], ["N", 0.8333, 0.5, 0.1254], ["N", 0.0, 0.8333, 0.1254], ["N", 1.0, 0.3333, 0.1254], ["Ga", 0.1667, 0.6667, 0.1674], ["Ga", 0.3333, 1.0, 0.1674], ["Ga", 0.1667, 0.1667, 0.1674], ["Ga", 0.3333, 0.5, 0.1674], ["Ga", 0.5, 0.8333, 0.1674], ["Ga", 0.5, 0.3333, 0.1674], ["Ga", 0.6667, 0.6667, 0.1674], ["Ga", 0.8333, 1.0, 0.1674], ["Ga", 0.6667, 0.1667, 0.1674], ["Ga", 0.8333, 0.5, 0.1674], ["Ga", 0.0, 0.8333, 0.1674], ["Ga", 1.0, 0.3333, 0.1674], ["N", 0.0, 0.5, 0.1812], ["N", 0.1667, 0.8333, 0.1812], ["N", 0.0, 0.0, 0.1812], ["N", 0.1667, 0.3333, 0.1812], ["N", 0.3333, 0.6667, 0.1812], ["N", 0.3333, 0.1667, 0.1812], ["N", 0.5, 0.5, 0.1812], ["N", 0.6667, 0.8333, 0.1812], ["N", 0.5, 0.0, 0.1812], ["N", 0.6667, 0.3333, 0.1812], ["N", 0.8333, 0.6667, 0.1812], ["N", 0.8333, 0.1667, 0.1812], ["Ga", 0.0, 0.5, 0.2232], ["Ga", 0.1667, 0.8333, 0.2232], ["Ga", 0.0, 0.0, 0.2232], ["Ga", 0.1667, 0.3333, 0.2232], ["Ga", 0.3333, 0.6667, 0.2232], ["Ga", 0.3333, 0.1667, 0.2232], ["Ga", 0.5, 0.5, 0.2232], ["Ga", 0.6667, 0.8333, 0.2232], ["Ga", 0.5, 0.0, 0.2232], ["Ga", 0.6667, 0.3333, 0.2232], ["Ga", 0.8333, 0.6667, 0.2232], ["Ga", 0.8333, 0.1667, 0.2232], ["N", 0.1667, 0.6667, 0.237], ["N", 0.3333, 1.0, 0.237], ["N", 0.1667, 0.1667, 0.237], ["N", 0.3333, 0.5, 0.237], ["N", 0.5, 0.8333, 0.237], ["N", 0.5, 0.3333, 0.237], ["N", 0.6667, 0.6667, 0.237], ["N", 0.8333, 1.0, 0.237], ["N", 0.6667, 0.1667, 0.237], ["N", 0.8333, 0.5, 0.237], ["N", 0.0, 0.8333, 0.237], ["N", 1.0, 0.3333, 0.237], ["H", 0.3333, 1.0, 0.2589], ["H", 0.1667, 0.1667, 0.2589], ["H", 0.3333, 0.5, 0.2589], ["H", 0.5, 0.8333, 0.2589], ["H", 0.6667, 0.6667, 0.2589], ["H", 0.6667, 0.1667, 0.2589], ["H", 0.8333, 0.5, 0.2589], ["H", 0.0, 0.8333, 0.2589], ["H", 1.0, 0.3333, 0.2589], ["Hf", 0.6802, 0.8074, 0.7747], ["Zr", 0.8719, 0.672, 0.7687], ["O", 0.6684, 0.5315, 0.9052], ["N", 0.972, 0.1415, 0.6959], ["O", 0.8713, 0.9753, 0.7499], ["O", 0.1889, 0.3599, 0.962], ["O", 0.3594, 0.1731, 0.9606], ["O", 0.7012, 0.8592, 0.8549], ["O", 0.3387, 0.6701, 0.9565], ["O", 0.2806, 0.6496, 0.742], ["N", 0.6676, 0.334, 0.9585], ["Hf", 0.5202, 0.8574, 0.9317], ["O", 0.7017, 0.6678, 0.7528], ["Zr", 0.2303, 0.173, 0.7858], ["N", 0.8457, 0.8375, 0.6908], ["O", 0.6507, 0.8214, 0.9597], ["Zr", 0.327, 0.9929, 0.8301], ["O", 0.8252, 0.1525, 0.6431], ["O", 0.0213, 0.8138, 0.7428], ["O", 0.9889, 0.4935, 0.8577], ["O", 0.9994, 0.6656, 0.9061], ["O", 0.0163, 0.0301, 0.9609], ["Hf", 0.0189, 0.5347, 0.8155], ["O", 0.1482, 0.9877, 0.6892], ["O", 0.0012, 0.197, 0.9016], ["Hf", 0.0584, 0.3648, 0.8746], ["O", 0.2112, 0.352, 0.8565], ["Hf", 0.5107, 0.3423, 0.9367], ["Zr", 0.6438, 0.6481, 0.6701], ["N", 0.8589, 0.1913, 0.9597], ["Zr", 0.6366, 0.146, 0.6668], ["Zr", 0.1127, 0.6303, 0.7206], ["Hf", 0.9804, 0.8546, 0.8297], ["O", 0.5067, 0.6934, 0.7985], ["O", 0.9785, 0.6451, 0.6887], ["Hf", 0.7668, 0.3549, 0.7648], ["O", 0.1306, 0.4855, 0.6945], ["O", 0.6795, 0.0098, 0.9083], ["Hf", 0.3635, 0.529, 0.8229], ["Zr", 0.1481, 0.6553, 0.9332], ["N", 0.9353, 0.5303, 0.752], ["N", 0.5183, 0.0098, 0.9572], ["O", 0.8387, 0.8122, 0.7984], ["O", 0.0561, 0.1829, 0.7963], ["O", 0.84, 0.6897, 0.9621], ["O", 0.5325, 0.5121, 0.8431], ["Hf", 0.7011, 0.6895, 0.9387], ["O", 0.4785, 0.6545, 0.6944], ["O", 0.6537, 0.4788, 0.69], ["N", 0.4791, 0.1391, 0.69], ["O", 0.8936, 0.1844, 0.8507], ["Zr", 0.5257, 0.8654, 0.83], ["N", 0.1519, 0.325, 0.6462], ["Hf", 0.0229, 0.9745, 0.7252], ["O", 0.4776, 0.9933, 0.6423], ["Zr", 0.4937, 0.3077, 0.7088], ["Zr", 0.8776, 0.1643, 0.8056], ["O", 0.6712, 0.3165, 0.6415], ["O", 0.8081, 0.1945, 0.7591], ["O", 0.7041, 0.4578, 0.7922], ["Zr", 0.827, 0.5136, 0.8823], ["O", 0.9949, 0.9947, 0.6425], ["O", 0.1969, 0.0219, 0.9079], ["O", 0.1942, 0.1265, 0.745], ["Hf", 0.1824, 0.1767, 0.6679], ["O", 0.1848, 0.8356, 0.9597], ["O", 0.1566, 0.8415, 0.6417], ["N", 0.5252, 0.0292, 0.8497], ["O", 0.4176, 0.165, 0.7997], ["N", 0.8165, 0.646, 0.6438], ["N", 0.2909, 0.8148, 0.7001], ["N", 0.51, 0.5101, 0.9573], ["O", 0.964, 0.458, 0.6429], ["O", 0.8218, 0.8357, 0.9057], ["O", 0.6717, 0.0016, 0.6905], ["O", 0.6767, 0.8229, 0.6423], ["Hf", 0.0259, 0.1928, 0.9444], ["O", 0.6069, 0.8962, 0.7438], ["Hf", 0.3337, 0.0014, 0.9372], ["O", 0.1846, 0.5214, 0.8131], ["O", 0.0292, 0.5293, 0.9614], ["Hf", 0.84, 0.0153, 0.8795], ["Hf", 0.3209, 0.5179, 0.6662], ["O", 0.1669, 0.4982, 0.9083], ["Hf", 0.2412, 0.1959, 0.8788], ["N", 0.3979, 0.1969, 0.8563], ["Hf", 0.5741, 0.1965, 0.8726], ["Hf", 0.5371, 0.3566, 0.8192], ["Hf", 0.7027, 0.1954, 0.9376], ["Hf", 0.8261, 0.9804, 0.6662], ["O", 0.1429, 0.8587, 0.856], ["N", 0.4839, 0.5195, 0.6446], ["O", 0.3722, 0.3752, 0.7998], ["Hf", 0.7909, 0.0693, 0.7278], ["O", 0.3056, 0.6473, 0.6416], ["O", 0.7037, 0.9767, 0.8027], ["O", 0.5935, 0.3037, 0.7427], ["N", 0.3371, 0.3349, 0.911], ["O", 0.352, 0.8443, 0.8124], ["O", 0.44, 0.6785, 0.8542], ["Zr", 0.617, 0.6659, 0.8723], ["Hf", 0.9904, 0.3208, 0.6717], ["Hf", 0.4347, 0.7789, 0.7189], ["O", 0.8104, 0.3095, 0.6899], ["O", 0.3029, 0.1404, 0.6425], ["Hf", 0.3154, 0.9602, 0.6709], ["O", 0.7726, 0.3171, 0.8989], ["N", 0.0111, 0.0019, 0.864], ["Hf", 0.0251, 0.8592, 0.8915], ["O", 0.1525, 0.9931, 0.8077], ["O", 0.3386, 0.84, 0.915], ["O", 0.5002, 0.1656, 0.9133], ["O", 0.3232, 0.323, 0.6933], ["O", 0.8472, 0.6935, 0.861], ["Hf", 0.3405, 0.4953, 0.9322], ["O", 0.8706, 0.3455, 0.804], ["Hf", 0.8177, 0.4811, 0.6668], ["O", 0.5178, 0.6742, 0.9105], ["O", 0.9932, 0.6956, 0.8067], ["O", 0.6856, 0.3793, 0.8505], ["Hf", 0.9822, 0.804, 0.6659]]}, "definitions": "The barrier for holes is the channel's valence edge less the insulator's, and that for electrons is the insulator's conduction edge less the channel's. By our own rule, the glass's valence edge passes over one filled level for every 20 anions, which in oxides usually puts it 0.2 to 0.7 eV under the highest, and with nitrogen can put it further. Its conduction edge passes over up to as many empty levels that are spread over fewer than ten atoms.", "run_times": ["r²SCAN and HSE06 on the channel's crystal (4 atoms): 11 s on 16 vCPUs (Intel Xeon).", "melt, quench and vibrations of the glass with PET-MAD, 6 runs (104 atoms): 1,671 to 1,793 s each on 4 vCPUs (AMD EPYC).", "r²SCAN relaxation of the glass in the DFT code, 6 runs (104 atoms): 135 to 798 s each on 16 vCPUs (AMD EPYC, Intel Xeon).", "levels of the glass in the DFT code, once with HSE06 and twice with dielectric-dependent PBE0, 6 runs (104 atoms): 417 to 1,026 s each on 16 vCPUs (AMD EPYC, Intel Xeon).", "melt and quench of the insulator on the channel with PET-MAD, 10 runs (289 atoms): 794 to 3,330 s each on 16 vCPUs (AMD EPYC, Intel Xeon).", "r²SCAN relaxation of the stack in the DFT code, 10 runs (379 atoms): 607 to 1,836 s each on 16 vCPUs (AMD EPYC, Intel Xeon)."]}